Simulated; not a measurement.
{"formula": "Fe3Pt", "space_group": "Fm-3m", "property": "surface energy and work function", "of": {"face": "(1 1 1)", "terminations": ["Fe, with Fe at 0.85 Å and Pt at 1.71 Å beneath it as cut", "Fe, with Pt at 0.85 Å beneath it as cut"]}, "method": {"name": "r²SCAN on a slab", "program": "dft", "known_error": "In our r²SCAN tests on four faces of Fe and Ni, work functions were 0.25 to 1.0 eV too low, and Fe's mean surface energy matched measurement; other magnets' are untested."}, "notes": ["The slab was started in the crystal's magnetic order, and no other was tried at the face.", "The surface stress is rough: in our test on one face of a metal, it went from 0.8 to 1.9 N/m with the mesh and the thickness.", "The moments are sizes, for each element's outermost atoms, however deep those lie. Each is within a sphere whose radius is about 0.4 of its atom's shortest bond, so a change in that bond at the face changes the value by that alone.", "The cut breaks 46.1 Fe–Fe (2.56 to 2.96 Å) and 32.9 Fe–Pt (2.56 to 2.96 Å) bonds per nm², for the two new faces together.", "The slab's two sides differ, so its energy and stress are their means, and any pair of numbers is in the order of the terminations.", "The slab is bare and stoichiometric. A learned potential (PET-OMat) chose its cut and starting positions, from which r²SCAN relaxed it, with its middle held. A reconstruction may have been missed, and no other thickness was tried.", "The values leave out spin–orbit coupling.", "The remaining notes are on the crystal's structure and ground state.", "r²SCAN puts the magnetic metals Cr, Fe and Co too low in energy beside many of their compounds, so one that has been made can seem unstable, most of all where that element is among its competing phases.", "r²SCAN can give a metal moments that are too large, or that the real one lacks, and can choose the wrong order."], "caution": "The crystal's structure or ground state is in some doubt; see the notes after the results.", "values": {"mean_surface_energy_J_per_m2": 2.23, "work_function_eV": [3.66, 4.02], "mean_tensile_surface_stress_averaged_over_directions_N_per_m": 0.1, "outer_atoms_move_out_from_slab_middle_A": [{"Fe": -0.28}, {"Fe": -0.15}], "moment_within_spheres_of_topmost_atoms_μB": [{"Fe": 3.02, "Pt": 0.55}, {"Fe": 3.29, "Pt": 0.52}], "their_moment_within_spheres_in_the_crystal_μB": [{"Fe": 2.82, "Pt": 0.61}, {"Fe": 3.15, "Pt": 0.61}]}, "structure": {"cell": {"a": 5.923}, "sites": [["Fe", "4a", 0, 0, 0], ["Fe", "8c", 0.25, 0.25, 0.25], ["Pt", "4b", 0.5, 0.5, 0.5]], "relaxed_in": "r²SCAN", "starting_structure": "a calculated one from the Open Quantum Materials Database", "slab": {"atoms": 12, "thickness_A": 10.3, "surface_cell": {"a": 4.19, "b": 4.19, "gamma": 120.0}}}, "ground_state": {"method": "r²SCAN", "program": "dft", "energy_above_hull_meV_per_atom": 26, "magnetic_order": "ferromagnetic"}, "notes_on_the_results": {"notes": ["Another cut of this face gives 2.19 J/m².", "The remaining notes are on the crystal's structure and ground state.", "The crystal lies 26 meV per atom above another structure of this formula, one from Alexandria in space group Pm-3n."]}, "run_times": {"this_property": ["The learned potential PET-OMat, first guess at the structure, which DFT may not use (4 atoms): 7 s on 4 vCPUs (Intel Xeon).", "The learned potential PET-OMat, screening and relaxations of candidate slabs, 3 runs (at most 96 atoms): from 20 s (1 face) to 86 s (7 faces) on 16 vCPUs, summing to 2.2 min.", "r²SCAN relaxation in a fixed cell, 5 runs (spin-polarised, cell with vacuum): from 24 s (12 atoms, 81 k-points, 4 steps) to 1.7 min (32 atoms, 45 k-points, 6 steps) on 16 vCPUs, summing to 4.0 min.", "r²SCAN single point, 7 runs (spin-polarised): from 18 s (12 atoms, 169 k-points, cell with vacuum) to 2.1 min (24 atoms, 104 k-points, cell with vacuum) on 16 vCPUs (AMD EPYC), summing to 6.6 min.", "r²SCAN single point, 3 runs (4 atoms, spin-polarised): from 44 s (3,211 k-points) to 1.8 min (4,030 k-points) on 4 vCPUs (AMD EPYC), summing to 3.4 min.", "Together these used 3.7 vCPU-hours.", "These runs were for 5 cuts of its faces together."]}}